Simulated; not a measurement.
{"material": "Ag₃Sb on 3C-SiC(110)", "family": "contacts to silicon carbide", "design": {"semiconductor": "3C-SiC", "face": "(110)", "contact": "Ag3Sb"}, "name": "Ag₃Sb on 3C-SiC(110)", "semiconductor": "3C-SiC", "semiconductor_face": "(110)", "contact": "Ag3Sb", "contact_structure": "relaxed from COD 1510041", "contact_space_group": "Pmmn", "spin": "none, so any magnetic order is left out", "terminating_element": null, "segregated_element": null, "method": "Periodic cells of alternating semiconductor and contact, each with two interfaces and its own orientation of the contact, which takes the strain. The learned potential PET-MAD chose each cell's endings and arrangement. Our DFT code then relaxed all but the semiconductor's middle in r²SCAN (PAW, 480 eV). A barrier joins r²SCAN's Fermi level to the bulk's HSE06 band edges through the electrostatic potential in that middle, with spin–orbit coupling in the valence edge. It and the interface energy are means of the cell's two interfaces. The interface energy is against the bulk semiconductor and the strained contact, whose strain energy is the learned potential's, at the chemical potentials given, which are in the middle of any range that is left free, and against the pure element for any added atoms. That with no reservoir has each cell at the potentials that favour it least, of those that the two crystals allow. A relaxation has settled once its forces are under 0.12 eV/Å and the next step promises under 0.03 eV, or once they are under 0.35 eV/Å and two steps have gained under 0.03 eV.", "check_against_measurements": {"summary": "This method failed its comparison with measurements on such contacts. Against 8 published barriers of cleanly laid or reacted contacts on bare 6H-SiC, it was 0.39 eV off (root mean square), and 0.18 eV too high on average. Seven more, on oxygen-covered 3C-SiC, were 0.71 eV too low. Over all 15, the difference between two contacts was 0.51 eV off, which is worse than the 0.41 eV of predicting none, and had the right sign in only 12 of 23 pairs that differ by 0.2 eV or more. Most compounds, and interface energies, are unchecked. The calculated gaps are 0.11 to 0.14 eV under the measured ones in Hara's thesis (Kyoto University). So these values are this method's, and aren't known to be a real contact's.", "properties": {}}, "notes": ["with one cell, the barrier is that of the arrangement found, and another search could give a different one", "every interface is clean and at 0 K; the search lets the outer 3 to 4 Å of each crystal mix, which for a reactive metal can take up most or all of the contact, as that may be only 11 Å thick", "the search is short and can miss the lowest arrangement, and the barriers have no image lowering or band bending", "the k-mesh is shifted to leave out the zone's centre, so states at a band's very edge aren't sampled; a negative barrier means that the Fermi level lies in the band, and its size is rough", "VASP supplied the band edges' small steps from the k-mesh to the true extrema, and the spin–orbit shift"], "electron_barrier_eV": 0.47, "hole_barrier_eV": 1.75, "hse06_band_gap_eV": 2.22, "interface_energy_J_per_m2": 2.28, "interface_energy_with_no_reservoir_J_per_m2": 2.28, "values_are": "means over the cells", "cells_without_a_result": 0, "barrier_standard_error_eV": 0.27, "barrier_standard_error_is": "from the 0.27 eV by which such a contact's cells usually scatter", "chemical_potentials_against_the_elements_eV": {"Si": -0.36, "C": -0.36, "Ag": 0.04, "Sb": 0.04}, "cells": [{"contact_face": "(110)", "contact_strains_percent": [0.3, -2.5], "area_angstrom2": 40.2, "formula": "C39Ag21Sb8Si39", "electron_barrier_eV": 0.47, "hole_barrier_eV": 1.75, "interface_energy_J_per_m2": 2.28, "rough_electron_barriers_at_the_semiconductors_upper_and_lower_faces_from_the_field_in_its_middle_eV": [0.6, 0.35], "k_mesh": [6, 4, 1], "largest_force_eV_per_angstrom": 0.05, "relaxation_settled": true, "thickest_mixed_layer_angstrom": 0.0, "contact_atoms": 29, "contact_atoms_over_3.6_angstrom_from_the_semiconductors": 20, "structure_from_the_learned_potential": {"lattice_angstrom": [[3.079, 4.354, 0.0], [-6.157, 4.354, 0.0], [3.403, -1.531, 34.989]], "species": ["Ag", "Ag", "Ag", "Ag", "Sb", "Ag", "Sb", "C", "Si", "Si", "C", "C", "Si", "Si", "C", "Si", "Si", "C", "C", "C", "C", "C", "Si", "Si", "Si", "Si", "C", "Si", "C", "Si", "C", "Si", "C", "Si", "C", "Si", "C", "Si", "C", "Si", "C", "Si", "C", "Si", "C", "Si", "C", "Si", "C", "Si", "C", "Si", "C", "Si", "C", "Si", "C", "Si", "C", "Si", "C", "Si", "C", "Si", "C", "Si", "C", "Si", "C", "Si", "C", "Si", "C", "Si", "C", "C", "Si", "Si", "C", "Si", "C", "Si", "C", "C", "Si", "Sb", "Ag", "Ag", "Sb", "Ag", "Ag", "Ag", "Ag", "Ag", "Ag", "Sb", "Sb", "Ag", "Ag", "Ag", "Ag", "Ag", "Ag", "Sb", "Sb", "Ag", "Ag"], "cartesian_positions_angstrom": [[-2.241, 2.67, -14.376], [-3.423, 7.804, -14.217], [0.068, 4.37, -13.397], [-3.726, 4.932, -13.354], [-2.075, 6.847, -11.814], [1.171, 2.487, -11.72], [-1.747, 2.63, -11.63], [1.547, 5.39, -10.027], [-0.035, 4.378, -10.044], [-6.101, 4.349, -10.008], [-4.597, 5.394, -10.01], [-1.551, 5.496, -9.99], [-3.042, 4.394, -9.952], [-4.615, 6.512, -8.505], [-0.009, 3.259, -8.505], [-1.534, 2.156, -8.464], [-1.541, 6.557, -8.455], [-3.092, 7.615, -8.467], [-3.063, 3.254, -8.458], [-1.536, 5.446, -6.932], [-4.62, 5.444, -6.936], [-1.54, 1.08, -6.932], [-0.003, 4.35, -6.938], [0.001, -0.001, -6.925], [-3.076, 4.364, -6.918], [-1.537, 6.532, -5.384], [-3.077, 3.266, -5.389], [-4.618, 6.53, -5.391], [-3.077, 7.617, -5.389], [-1.54, 2.175, -5.388], [-0.002, 3.263, -5.397], [-3.079, 4.354, -3.848], [-1.539, 5.442, -3.848], [-6.157, 4.354, -3.848], [-4.618, 5.442, -3.848], [0.0, 4.354, -3.848], [-1.539, 1.088, -3.848], [-1.539, 6.531, -2.309], [-3.079, 3.265, -2.309], [-4.618, 6.531, -2.309], [-3.079, 7.619, -2.309], [-1.539, 2.177, -2.309], [0.0, 3.265, -2.309], [-3.079, 4.354, -0.77], [-1.539, 5.442, -0.77], [-6.157, 4.354, -0.77], [-4.618, 5.442, -0.77], [0.0, 4.354, -0.77], [-1.539, 1.088, -0.77], [-1.539, 6.531, 0.77], [-3.079, 3.265, 0.77], [-4.618, 6.531, 0.77], [-3.079, 7.619, 0.77], [-1.539, 2.177, 0.77], [0.0, 3.265, 0.77], [-3.079, 4.354, 2.309], [-1.539, 5.442, 2.309], [-6.157, 4.354, 2.309], [-4.618, 5.442, 2.309], [0.0, 4.354, 2.309], [-1.539, 1.088, 2.309], [-1.539, 6.531, 3.848], [-3.079, 3.265, 3.848], [-4.618, 6.531, 3.848], [-3.079, 7.619, 3.848], [-1.539, 2.177, 3.848], [0.0, 3.265, 3.848], [-3.077, 4.363, 5.38], [-1.54, 5.453, 5.392], [-6.154, 4.352, 5.403], [-4.615, 5.444, 5.392], [-0.006, 4.352, 5.383], [-1.541, 1.076, 5.379], [-1.554, 2.173, 6.9], [-3.078, 3.264, 6.913], [0.004, 3.226, 6.912], [-1.535, 6.547, 6.956], [-4.606, 6.506, 6.969], [-3.089, 7.622, 6.988], [-0.029, 4.363, 8.393], [-1.514, 5.42, 8.411], [-3.036, 4.413, 8.42], [1.504, 5.43, 8.444], [-4.593, 5.413, 8.487], [0.02, 0.091, 8.478], [-1.863, 2.571, 10.094], [0.964, 2.534, 10.182], [-1.499, 6.044, 10.516], [-2.953, 8.302, 11.189], [0.511, 4.74, 12.049], [-3.685, 5.506, 12.224], [-0.246, 2.049, 12.886], [-1.127, 7.008, 13.061], [2.198, 3.45, 14.044], [-1.715, 4.261, 13.903], [-4.413, 5.02, 14.995], [0.689, 5.803, 14.928], [0.065, 2.952, 15.927], [-2.012, 6.503, 15.891], [-2.564, 3.778, 16.902], [2.496, 4.427, 16.839], [-0.201, 5.228, 17.817], [-4.2, 6.029, 17.816], [-0.812, 2.449, 18.907], [-1.794, 7.525, 18.831], [-2.321, 4.726, 19.931], [1.666, 3.956, 19.645]]}, "structure_relaxed_in_r2scan": {"lattice_angstrom": [[3.079, 4.354, 0.0], [-6.157, 4.354, 0.0], [3.4, -1.499, 34.988]], "species": ["Ag", "Ag", "Ag", "Ag", "Sb", "Ag", "Sb", "C", "Si", "Si", "C", "C", "Si", "Si", "C", "Si", "Si", "C", "C", "C", "C", "C", "Si", "Si", "Si", "Si", "C", "Si", "C", "Si", "C", "Si", "C", "Si", "C", "Si", "C", "Si", "C", "Si", "C", "Si", "C", "Si", "C", "Si", "C", "Si", "C", "Si", "C", "Si", "C", "Si", "C", "Si", "C", "Si", "C", "Si", "C", "Si", "C", "Si", "C", "Si", "C", "Si", "C", "Si", "C", "Si", "C", "Si", "C", "C", "Si", "Si", "C", "Si", "C", "Si", "C", "C", "Si", "Sb", "Ag", "Ag", "Sb", "Ag", "Ag", "Ag", "Ag", "Ag", "Ag", "Sb", "Sb", "Ag", "Ag", "Ag", "Ag", "Ag", "Ag", "Sb", "Sb", "Ag", "Ag"], "cartesian_positions_angstrom": [[-2.218, 2.674, -14.378], [-3.452, 7.863, -14.133], [0.06, 4.373, -13.427], [-3.698, 4.996, -13.384], [-2.02, 6.872, -11.793], [1.216, 2.491, -11.728], [-1.674, 2.596, -11.636], [1.536, 5.39, -10.031], [-0.045, 4.383, -10.027], [-6.107, 4.339, -10.012], [-4.607, 5.394, -10.005], [-1.558, 5.494, -9.988], [-3.049, 4.389, -9.967], [-4.617, 6.51, -8.504], [-0.014, 3.254, -8.499], [-1.543, 2.152, -8.467], [-1.546, 6.559, -8.455], [-3.096, 7.616, -8.46], [-3.068, 3.256, -8.461], [-1.538, 5.445, -6.928], [-4.624, 5.443, -6.932], [-1.543, 1.079, -6.927], [-0.006, 4.348, -6.938], [-0.003, -0.003, -6.927], [-3.079, 4.361, -6.925], [-1.538, 6.531, -5.386], [-3.079, 3.266, -5.388], [-4.619, 6.528, -5.392], [-3.079, 7.616, -5.387], [-1.542, 2.175, -5.388], [-0.003, 3.263, -5.395], [-3.079, 4.354, -3.848], [-1.539, 5.442, -3.848], [-6.157, 4.354, -3.848], [-4.618, 5.442, -3.848], [0.0, 4.354, -3.848], [-1.539, 1.088, -3.848], [-1.539, 6.531, -2.309], [-3.079, 3.265, -2.309], [-4.618, 6.531, -2.309], [-3.079, 7.619, -2.309], [-1.539, 2.177, -2.309], [0.0, 3.265, -2.309], [-3.079, 4.354, -0.77], [-1.539, 5.442, -0.77], [-6.157, 4.354, -0.77], [-4.618, 5.442, -0.77], [0.0, 4.354, -0.77], [-1.539, 1.088, -0.77], [-1.539, 6.531, 0.77], [-3.079, 3.265, 0.77], [-4.618, 6.531, 0.77], [-3.079, 7.619, 0.77], [-1.539, 2.177, 0.77], [0.0, 3.265, 0.77], [-3.079, 4.354, 2.309], [-1.539, 5.442, 2.309], [-6.157, 4.354, 2.309], [-4.618, 5.442, 2.309], [0.0, 4.354, 2.309], [-1.539, 1.088, 2.309], [-1.539, 6.531, 3.848], [-3.079, 3.265, 3.848], [-4.618, 6.531, 3.848], [-3.079, 7.619, 3.848], [-1.539, 2.177, 3.848], [0.0, 3.265, 3.848], [-3.077, 4.363, 5.38], [-1.54, 5.453, 5.39], [-6.152, 4.354, 5.405], [-4.613, 5.445, 5.389], [-0.005, 4.352, 5.382], [-1.541, 1.076, 5.377], [-1.555, 2.172, 6.895], [-3.077, 3.269, 6.907], [0.008, 3.221, 6.909], [-1.529, 6.548, 6.955], [-4.6, 6.504, 6.964], [-3.086, 7.623, 6.988], [-0.028, 4.363, 8.386], [-1.507, 5.42, 8.409], [-3.027, 4.416, 8.411], [1.5, 5.433, 8.44], [-4.59, 5.413, 8.487], [0.015, 0.097, 8.479], [-1.877, 2.554, 10.084], [0.955, 2.54, 10.162], [-1.503, 6.093, 10.51], [-2.958, 8.317, 11.22], [0.481, 4.739, 12.055], [-3.675, 5.504, 12.236], [-0.266, 2.07, 12.851], [-1.145, 7.021, 13.074], [2.135, 3.432, 14.028], [-1.693, 4.282, 13.895], [-4.386, 5.06, 15.028], [0.715, 5.817, 14.959], [0.068, 2.986, 15.956], [-2.002, 6.48, 15.874], [-2.558, 3.772, 16.908], [2.497, 4.424, 16.816], [-0.227, 5.229, 17.863], [-4.198, 6.034, 17.805], [-0.866, 2.445, 18.958], [-1.819, 7.556, 18.782], [-2.293, 4.769, 19.96], [1.665, 3.921, 19.62]]}}], "run_times": ["structure search with the learned potential PET-MAD (107 atoms): 443 s on 16 vCPUs (Intel Xeon).", "r²SCAN relaxation in our DFT code (107 atoms): 80 s on 16 vCPUs (Intel Xeon).", "r²SCAN single point in our DFT code (107 atoms): 311 s on 16 vCPUs (Intel Xeon)."]}